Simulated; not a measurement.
{"series": "Ni in the voids of amorphous compounds that are half Ta", "what_changes": "the other half", "about": "These values are gathered from the members' own records, and the series may have further members that aren't given here. A pair of members is compared in the methods that have both. The methods disagree on it if two put it in opposite orders, each by more than any stated margin, and it's otherwise too close to tell if one is within that margin. Signs are counted likewise. A percentage is null where the mean size is within the margin. Agreement between methods doesn't show that they're right.", "quantities": [{"quantity": "the mean solution energy of an extra atom that was put into a void, against its element, in eV", "methods_and_checks": ["Plane-wave PAW DFT, on paths that a learned potential proposed, in cells of 100 to 120 atoms that learned potentials quenched. The other methods are single points on them, and PBEsol's and RPBE's are scaled to their own volumes. This missed its check. It rests on three loose measurements of Cu's activation energy, with a mark of 25% on average. The last probably includes the energy of solution, and our mean top over the element is 58% under it. We found no value that we could use for amorphous Ta–N, Ta–Si–N, Ti–Si–N, W–N or a carbide. In 32 scored cases in metallic glasses the same barrier was on average 53% off, and too low in all. So these single hops' barriers and rates shouldn't be taken for those of long-range diffusion. No solution energy was checked. Sites differ, so in nitrides and carbides a case's mean solution energy has a standard error of about 0.24 eV (34% of its typical size), and its mean barrier one of 0.23 eV (18%). In other hosts those are 0.16 eV (26%) and 0.18 eV (16%)."]}, {"quantity": "the mean barrier of the lowest single hop that was found from where it came to rest, in eV", "methods_and_checks": ["Plane-wave PAW DFT, on paths that a learned potential proposed, in cells of 100 to 120 atoms that learned potentials quenched. The other methods are single points on them, and PBEsol's and RPBE's are scaled to their own volumes. This missed its check. It rests on three loose measurements of Cu's activation energy, with a mark of 25% on average. The last probably includes the energy of solution, and our mean top over the element is 58% under it. We found no value that we could use for amorphous Ta–N, Ta–Si–N, Ti–Si–N, W–N or a carbide. In 32 scored cases in metallic glasses the same barrier was on average 53% off, and too low in all. So these single hops' barriers and rates shouldn't be taken for those of long-range diffusion. No solution energy was checked. Sites differ, so in nitrides and carbides a case's mean solution energy has a standard error of about 0.24 eV (34% of its typical size), and its mean barrier one of 0.23 eV (18%). In other hosts those are 0.16 eV (26%) and 0.18 eV (16%)."], "members": [{"member": "amorphous TaC"}, {"member": "amorphous Ta₅₀C₂₅N₂₅"}, {"member": "amorphous TaN"}, {"member": "amorphous Ta₅₀N₃₂O₁₈"}]}, {"quantity": "the mean energy at that hop's top, against the guest's element, in eV", "methods_and_checks": ["Plane-wave PAW DFT, on paths that a learned potential proposed, in cells of 100 to 120 atoms that learned potentials quenched. The other methods are single points on them, and PBEsol's and RPBE's are scaled to their own volumes. This missed its check. It rests on three loose measurements of Cu's activation energy, with a mark of 25% on average. The last probably includes the energy of solution, and our mean top over the element is 58% under it. We found no value that we could use for amorphous Ta–N, Ta–Si–N, Ti–Si–N, W–N or a carbide. In 32 scored cases in metallic glasses the same barrier was on average 53% off, and too low in all. So these single hops' barriers and rates shouldn't be taken for those of long-range diffusion. No solution energy was checked. Sites differ, so in nitrides and carbides a case's mean solution energy has a standard error of about 0.24 eV (34% of its typical size), and its mean barrier one of 0.23 eV (18%). In other hosts those are 0.16 eV (26%) and 0.18 eV (16%)."], "members": [{"member": "amorphous TaC"}, {"member": "amorphous Ta₅₀C₂₅N₂₅"}, {"member": "amorphous TaN"}, {"member": "amorphous Ta₅₀N₃₂O₁₈"}]}]}